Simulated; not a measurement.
{"formula": "RbMgRhF6", "space_group": "Imma", "property": "relaxed structure and formation energy", "method": {"name": "r²SCAN", "program": "dft", "known_error": "On oxides and halides in our tests, it missed measured formation enthalpies by 0.07 eV per atom and volumes by 1% on average. Its competing phases and elements may have used any of our builds. Put on one zero, their energies agreed within 0.13 meV per atom in nine of ten, but about one magnetic run in fifty ended in another state."}, "notes": ["A learned potential took the relaxation's first steps, and DFT finished it. No distortion of lower symmetry was looked for, except any that an order of spins or orbitals brings, so the crystal may be unstable against one.", "The hull is built from a list of measured and predicted phases of these elements, in the same method. Most of those were relaxed by a learned potential and then loosely by DFT, which in a few left the potential's cell as it was.", "In our tests the cohesive energies of 22 transition metals missed by 0.4 eV per atom on average, and a compound carries its elements' errors in proportion.", "A label such as F1 counts that element's sites, in the structure's order.", "The formation energy is relative to bcc Rb, hcp Mg, fcc Rh and F₂ molecules.", "Our list of phases has no other structure of this formula, so none was compared.", "In our tests on compounds of Rh, Ir, Pd, Pt or Au with oxygen or a halogen, the gap in r²SCAN was typically 30 to 50% narrower than HSE06's, which may itself be too wide."], "values": {"formation_energy_eV_per_atom": -2.803, "energy_above_hull_meV_per_atom": 0, "cohesive_energy_eV_per_atom": 4.27, "band_gap_eV": 1.87, "gap_is_direct": false, "least_direct_gap_eV": 1.92, "density_g_per_cm3": 4.0, "volume_Å3_per_atom": 15.08, "magnetic_order": "none", "dimensions_of_bonding": 3, "is_polar": false, "nearest_neighbours_Å": {"Mg–F": 1.92, "Rh–F": 1.97, "Rb–F": 2.95}, "neighbours": {"Rb": "10 F at 2.95 to 3.41 Å [2 more F at 3.63 Å]", "Mg": "6 F (2 at 1.92 and 4 at 1.99 Å) [MgF₆ octahedron, angles 86 to 94°]", "Rh": "6 F (4 at 1.97 and 2 at 1.99 Å) [RhF₆ octahedron, angles 83 to 97°]", "F1": "2 Rh at 1.99 Å (130° apart) and 1 Rb at 3.38 Å", "F2": "2 Mg at 1.92 Å (142° apart) and 1 Rb at 2.95 Å", "F3": "1 Rh at 1.97 Å, 1 Mg at 1.99 Å and 2 Rb at 3.07 and 3.41 Å"}, "shortest_distances_of_other_pairs_Å": {"Rh–Rh": 3.6, "Mg–Mg": 3.62, "Mg–Rh": 3.64}, "lowest_mixture_of_other_formulas": [{"formula": "Rb2RhF5", "space_group": "P2_12_12_1", "share_of_atoms": 0.444, "formation_energy_eV_per_atom": -2.502, "structure_is_by_analogy": true}, {"formula": "MgF2", "space_group": "P4_2/mnm", "share_of_atoms": 0.333, "formation_energy_eV_per_atom": -3.835, "structure_is_from": "the Materials Project"}, {"formula": "RhF3", "space_group": "R-3c", "share_of_atoms": 0.222, "formation_energy_eV_per_atom": -1.811, "structure_is_from": "the Materials Project"}], "energy_above_that_mixture_meV_per_atom": -10}, "structure": {"cell": {"a": 7.206, "b": 7.247, "c": 10.395}, "sites": [["Rb", "4e", 0, 0.25, 0.6558], ["Mg", "4a", 0, 0, 0], ["Rh", "4c", 0.25, 0.25, 0.25], ["F", "4e", 0, 0.25, 0.3308], ["F", "4e", 0, 0.25, 0.9394], ["F", "16j", 0.1984, 0.0464, 0.1293]], "relaxed_in": "r²SCAN", "before_relaxation": {"source": "a calculated one from the Alexandria database", "space_group": "Imma", "cell": {"a": 7.333, "b": 7.346, "c": 10.568}, "sites": [["Rb", "4e", 0, 0.25, 0.6529], ["Mg", "4a", 0, 0, 0], ["Rh", "4c", 0.25, 0.25, 0.25], ["F", "4e", 0, 0.25, 0.3293], ["F", "4e", 0, 0.25, 0.9393], ["F", "16j", 0.1996, 0.046, 0.1287]]}}, "notes_on_the_results": {"notes": ["Through its 6 F, Mg shares corners with 2 Mg (Mg–F–Mg 142°) and 4 Rh. Through its 6 F, Rh shares corners with 4 Mg and 2 Rh (Rh–F–Rh 130°). That count leaves out Rb.", "The relaxed crystal is itself among the listed phases, one built by analogy with a form of RbMgCoF₆.", "No moments survive from a start with parallel spins.", "The band gap is indirect, from the zone-boundary point k = (0, 0, 1) to Γ. The least direct gap lies at the zone-boundary point k = (0, 0, 1). Here k is in the reciprocal axes of the conventional cell."]}, "run_times": {"relaxation_and_ground_state": ["The learned potential PET-MAD, first guess at the structure, which DFT may not use (18 atoms): 10 s on 4 vCPUs (Intel Xeon).", "r²SCAN single point, 2 runs (18 atoms): 14 s (5×5×5 k-mesh) and 21 s (48 k-points, spin-polarised) on 4 vCPUs.", "r²SCAN relaxation (18 atoms, 48 k-points, 5 steps): 15 s on 16 vCPUs (Intel Xeon).", "r²SCAN single point with band energies (18 atoms, 48 k-points, bands at 64 k-points): 8 s on 16 vCPUs (AMD EPYC).", "r²SCAN single point with band energies (18 atoms, 48 k-points, bands at 17 k-points): 12 s on 4 vCPUs (AMD EPYC).", "Together these used 9.9 vCPU-minutes."]}}